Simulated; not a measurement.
{"formula": "VPd3Pt", "space_group": "Cmcm", "property": "magnetocrystalline anisotropy and orbital moments", "method": {"name": "r²SCAN with spin–orbit coupling, in the projected form, by second variation, summed by tetrahedra", "program": "dft", "known_error": "On 20 ferromagnetic metals in our tests, given their measured structures and orders, it had the measured easy direction for 16 and the anisotropy constant within a factor of two for 10, but another order can reverse its sign. r²SCAN has no unique form for spins that can tilt. On 60 random magnets with small cells, in the DFT code but with smearing, older PAW data and coarser k-meshes, the spin–orbit part in its multicollinear form, which we trust less, differed from the projected form's by a median of 21%, and had the other sign for 6. In the projected form, second variation came within 10% of self-consistent runs for 56 of the 58 of those that had both."}, "notes": ["With so heavy an element, second variation can be a third off a self-consistent result.", "The anisotropy is for 0 K, and includes the dipolar energy. We haven't tested the orbital moments against measurements.", "The remaining notes are on the crystal's structure and ground state.", "r²SCAN can give a metal moments that are too large, or that the real one lacks, and can choose the wrong order."], "structure": {"cell": {"a": 3.877, "b": 19.63, "c": 3.852}, "sites": [["V", "4c", 0, 0.1509, 0.25], ["Pd", "4c", 0, 0.551, 0.25], ["Pd", "4c", 0, 0.7505, 0.25], ["Pd", "4c", 0, 0.9466, 0.25], ["Pt", "4c", 0, 0.3507, 0.25]], "relaxed_in": "r²SCAN", "starting_structure": "a calculated one from the Alexandria database"}, "values": {"anisotropy_constant_MJ_per_m3": 0.82, "anisotropy_energy_meV_per_magnetic_atom": 0.38, "easy_axis": "[1 −0.03 0.74]", "hard_axis": "[−0.58 0.17 1]", "direction_is_clear_of_the_k_point_error": true, "orbital_moments_μB": {"spins along [1 −0.03 0.74]": {"V": 0.026, "Pt": -0.032}, "spins along [1 0.34 −0.95]": {"V": 0.031, "Pt": 0.019}}}, "ground_state": {"method": "r²SCAN", "program": "dft", "energy_above_hull_meV_per_atom": 15, "magnetic_order": "antiferromagnetic"}, "notes_on_the_results": {"notes": ["In the calculated order, spins are opposed in all of the V–V pairs at 3.85 Å and in all at 3.88 Å. The real crystal's pattern can be another.", "Spin–orbit coupling is added to the collinear state by second variation. In r²SCAN the spin moments within atomic spheres are V ±1.53, Pt ±0.04 μB.", "The easiest direction is [1 −0.03 0.74]. Spins along [1 0.34 −0.95] cost 0.375 meV per magnetic atom more, and along [−0.58 0.17 1], the hardest, 0.774. The barrier between the first two is K = 0.82 MJ/m³, to within about 0.06 from the k-points and how they are summed. The order has less symmetry than the crystal, and this is for the domain whose spins are reversed by the shortest step along [1 −1 0] and kept by that along [110].", "In meV per magnetic atom, the energy along [1 0.34 −0.95] less that along [1 −0.03 0.74] is made of +0.342 from spin–orbit coupling in second variation with smearing, +0.039 from removing the smearing and −0.005 from the dipolar fields between the atoms (without a sample's shape). Half the change in each element's spin–orbit energy is V +0.003, Pd −0.070, Pt +0.455. That splits what two elements cause together equally between them, and would add up to the first part if second order were exact.", "Orbital moments are means over a site's atoms, projected on orthogonalised (Löwdin) atomic orbitals, in second variation, and positive where parallel to the atom's spin.", "The dipolar part is summed over the spin density of the run without spin–orbit coupling. It leaves out each atom's field on itself, taking an atom to be all the points that lie nearest to it.", "In its projected form, r²SCAN sees the spin density only along the direction that is being tested, so a tilt of the spins away from that direction has no exchange field.", "The finest k-mesh has 3,969 points. The directions' energies are summed on it by tetrahedra, which have no smearing but converge more slowly with the k-mesh. The density, the spin and orbital moments and the elements' shares have a Gaussian smearing of 0.1 eV. The PAW data and the cutoff, of 627 eV, are the defaults of the DFT code."]}, "run_times": {"this_property": ["r²SCAN single point (20 atoms, 147 k-points, spin-polarised): 2.1 min on 16 vCPUs (Intel Xeon).", "NumPy and SciPy, dipolar sum over the spin density: 6 s on 16 vCPUs (Intel Xeon).", "r²SCAN single point with force-theorem magnetic anisotropy, continued from the converged state, 2 runs (20 atoms, 147 k-points, spin-polarised): 16 min (1,176-point k-mesh for the non-self-consistent bands) and 65 min (3,969-point k-mesh for the non-self-consistent bands) on 16 vCPUs (Intel Xeon).", "Together these used 22 vCPU-hours."]}}